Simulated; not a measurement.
{"formula": "Zn2P2O7", "space_group": "C2/m", "property": "doping limits", "method": {"name": "r²SCAN supercells of the charged native defects, at one k-point, corrected for their size, and set against HSE06's band edges", "program": "VASP 6.6.1, with our DFT code for the band edges and the permittivity, and pydefect 0.10.1 for the correction", "known_error": "Where two crystals' limits differed by 0.75 eV or more, the one with the lower value had reached the higher measured carrier density in 26 of 26 p-type pairs, mostly against three oxides, and 36 of 47 n-type ones, and in wide gaps the limits can be too hopeful by 0.7 eV or more."}, "notes": ["A limit is the Fermi level at which the first of these native defects costs nothing, and says nothing of whether a dopant dissolves or is shallow.", "The remaining notes are on the crystal's structure and ground state.", "A real form can lie above another if it is made at high pressure or temperature. DFT can also misrank two forms, as r²SCAN puts rutile above anatase, and hcp Co above bcc.", "The gap in r²SCAN is typically 20 to 30% too narrow, by our tests."], "caution": "Some of these results are doubtful; see the notes after them.", "structure": {"cell": {"a": 6.563, "b": 8.263, "c": 4.513, "beta": 104.86}, "sites": [["Zn", "4g", 0, 0.3094, 0], ["P", "4i", 0.2157, 0, 0.4071], ["O", "2c", 0, 0, 0.5], ["O", "4i", 0.382, 0, 0.7136], ["O", "8j", 0.2224, 0.153, 0.222]], "relaxed_in": "r²SCAN", "starting_structure": "a calculated one from the Materials Project"}, "values": {"host_band_gap_eV": 5.93, "p_type_limit_above_valence_band_eV": 1.26, "n_type_limit_below_conduction_band_eV": 1.58, "growth_for_these_limits": "the best for each doping", "are_only_lower_bounds": true}, "ground_state": {"method": "r²SCAN", "program": "our DFT code", "energy_above_hull_meV_per_atom": 10, "magnetic_order": "none"}, "notes_on_the_results": {"notes": ["The limits are from vacancies of Zn, P and O; the vacancy of a whole P₂O₇ ion; interstitial Zn, P and O; the antisites O on Zn, O on P, Zn on O, P on O, P on Zn and Zn on P. Net charges are in brackets, with any spin. With its electrons paired, each is taken at its usual charges, or, if it has none, at growing charges of both signs, up to one that is too great for it, and beyond 4 only as far as its ions' full charges lead. Unpaired electrons are tried where one of those states has a level for them. A listed state needn't be the defect's stable one anywhere in the gap, and at a high charge may include carriers that the host traps beside it. No molecular ion was calculated as an interstitial. The supercell has 88 atoms, and its images lie 9.7 Å apart. There, at one k-point, VASP relaxed 120 defect structures with PBEsol, and then, with r²SCAN, each defect's best at each charge that it held. A relaxation stops, often at its first step in the second functional, once it is predicted to gain under 4 meV more in the first or 8 meV in the second, and that gain is counted. One that runs out of steps may have up to 50 meV left. The size correction (after Kumagai and Oba) uses a static permittivity of 8 to 27 by axis.", "Aligned by the mean electrostatic potential, HSE06's valence-band top lies 0.95 eV below r²SCAN's, and its conduction-band bottom 0.44 eV above r²SCAN's, whose gap is 4.54 eV with the supercell's settings. The chemical potentials are bounded by the crystal's competing phases, calculated in our DFT code with r²SCAN at 0 K, and by O₂ at 1000 K and 1 bar, with free energies from CODATA and the NIST-JANAF tables. Any lower form of its own formula is ignored.", "p-type limit: 1.26 eV, counted from the valence-band top into the gap. With the Fermi level there, the O vacancy (2+) costs nothing. This is in the growth that favours p-type doping most, with chemical potentials, counted from the elements at 0 K, of −2.89 eV for Zn, −5.24 eV for P and −1.10 eV for O, in equilibrium with O₂ gas at 1000 K and 1 bar and solid ZnP₂O₆ from the Materials Project.", "In that growth, with the Fermi level at the valence-band top, the formation energies, in the order in which the donors would pin it, are −2.52 eV for the O vacancy (2+), −2.10 eV for interstitial Zn (2+), −3.44 eV for Zn on O (4+), −3.26 eV for the P₂O₇ vacancy (4+), −1.27 eV for P on Zn (3+), −1.63 eV for interstitial P (5+), −0.34 eV for Zn on O (3+, spin 1/2), −0.29 eV for P on O (5+), 0.20 eV for interstitial P (4+, spin 1/2), 0.76 eV for the P₂O₇ vacancy (3+, spin 1/2), 0.70 eV for Zn on O (2+), 0.93 eV for P on Zn (2+, spin 1/2), 1.96 eV for P on O (4+, spin 1/2), 3.19 eV for P on O (3+), 5.00 eV for P on O (2+, spin 1/2), 3.57 eV for interstitial Zn (+, spin 1/2), 6.41 eV for P on O (+) and 9.03 eV for O on P (+, spin 1). For a lower form of P on O (+), a lower form of P on O (5+) and a lower form of P on Zn (3+) there is only a rough estimate from PBEsol, by which each would pin the Fermi level later. Around the O vacancy (2+), one P atom nearby moves 1.2 Å away from the site, and then has 4 O at 1.49 to 1.65 Å.", "n-type limit: 1.58 eV, counted from the conduction-band bottom into the gap. With the Fermi level there, the Zn vacancy (2−) costs nothing. This is in the growth that favours n-type doping most, with chemical potentials, counted from the elements at 0 K, of −0.58 eV for Zn, −0.21 eV for P and −3.20 eV for O, in equilibrium with solid Zn₃(PO₄)₂ from the Materials Project and solid ZnP₂ from the Materials Project.", "In that growth, with the Fermi level at the conduction-band bottom, the formation energies, in the order in which the acceptors would pin it, are −3.16 eV for the Zn vacancy (2−), −2.19 eV for interstitial O (2−), −2.52 eV for Zn on P (3−), −1.31 eV for O on Zn (3−, spin 1/2), −1.06 eV for O on Zn (4−), −1.25 eV for the P vacancy (5−), 0.07 eV for P on O (−), 0.34 eV for the P vacancy (4−, spin 1/2), 0.69 eV for P on O (3−), 0.64 eV for P on O (2−, spin 1/2), 1.75 eV for O on P (5−), 1.06 eV for Zn on P (2−, spin 1/2), 3.13 eV for O on P (4−, spin 1/2), 2.01 eV for O on Zn (2−), 1.44 eV for interstitial O (−, spin 1/2), 5.27 eV for O on P (3−), 3.81 eV for Zn on O (2−), 7.78 eV for O on P (2−, spin 1/2), 4.39 eV for Zn on O (−, spin 1/2), 5.79 eV for O on Zn (−, spin 1/2) and 12.69 eV for O on P (−). For O on P (7−), a lower form of Zn on O (2−), Zn on O (4−) and a lower form of P on O (3−) there is only a rough estimate from PBEsol, by which each would pin the Fermi level later. Around the Zn vacancy (2−), its 6 nearest O (at first 2.01 to 2.31 Å away) move by 0.1 to 0.4 Å outwards.", "HSE06 often falls short in a gap this wide. DD-RSH-CAM, a hybrid whose exact exchange follows the crystal's screening in r²SCAN, puts the band edges 8.2 eV apart, by our DFT code and without spin–orbit coupling. In oxides that is often 0.5 eV or more too wide. With its edges in place of HSE06's, the same defects would give a p-type limit of 2.94 eV and an n-type limit of 2.22 eV. That can't be trusted across so large a difference, but the limits from HSE06 are probably too hopeful.", "O on Zn (2+), O on Zn (+), O on P (3+), O on P (2+), P on O (7+), P on O (6+) and the Zn vacancy (−) are left out, since each doesn't hold that charge here, and takes electrons from the valence band or from distant atoms. One of the runs for each of O on Zn (4−) and O on P (−) gave no usable energy, so a cheaper form may have been missed. A hole or an electron in a wide orbital that is made of a band's own states is taken to move with that band's edge from r²SCAN to HSE06. The formation energies above include that change, which is 0.44 eV for interstitial Zn (+, spin 1/2).", "The remaining notes are on the crystal's structure and ground state.", "The crystal lies 10 meV per atom above another structure of this formula, one from the Materials Project in space group Pbcm."]}, "run_times": {"this_property": ["Our DFT code, r²SCAN single point (11 atoms, 80 k-points): 6 s on 4 vCPUs (Intel Xeon).", "Our DFT code, HSE06 single point with band energies (11 atoms, 48 k-points, bands at 1 k-point): 12 s on 16 vCPUs (Intel Xeon).", "Our DFT code, r²SCAN single point with band energies (11 atoms, 192 k-points, bands at 4 k-points): 8 s on 4 vCPUs (Intel Xeon).", "Our DFT code, r²SCAN DFPT Γ-point phonons, permittivity and Born charges with their ground state (11 atoms, 80 k-points): 1.7 min on 16 vCPUs (Intel Xeon).", "pydefect, finite-size charge corrections, 158 runs: 2 to 4 s each on 4 vCPUs, summing to 6.4 min.", "Our DFT code, r²SCAN DFPT permittivity and Born charges with their ground state (11 atoms, 80 k-points): 1.9 min on 4 vCPUs (Intel Xeon 6975P-C).", "Our DFT code, RPA@r²SCAN dielectric matrix at one q-point with its ground state (11 atoms, 5 k-points, 1,062 empty bands, 150 eV screening cutoff): 12 s on 16 vCPUs (AMD EPYC).", "Our DFT code, DD-RSH-CAM single point (11 atoms, 48 k-points): 15 s on 16 vCPUs (AMD EPYC).", "Our DFT code, DD-RSH-CAM's screened stand-in single point with band energies (11 atoms, 48 k-points, bands at 1 k-point): 22 s on 16 vCPUs (AMD EPYC).", "Its runs, timed or not, include those on the perfect crystal, and any on an element, but not those behind its hull of competing phases."]}}